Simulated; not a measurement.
{"formula": "InPO4", "space_group": "I4_1/amd", "property": "elastic stiffness", "method": {"name": "r²SCAN, from the stresses under strains of about 1% with the atoms relaxed, at 0 K", "program": "dft", "known_error": "In our tests of r²SCAN on semiconductors and insulators without moments, the bulk modulus was typically 6% from the measured one (167 crystals), and the shear modulus 4%, mostly too high (57)."}, "notes": ["The constants are the independent ones, in Voigt's notation, with x along a and y in the plane of a and b.", "The first three moduli are a polycrystal's, as Hill's means of Reuss's and Voigt's bounds, and they give the sound speeds and the Debye temperature. The hydrostatic bulk modulus is a single crystal's, in the limit of zero pressure. The minimum conductivity is Cahill's estimate of what vibrations alone would carry in the same solid fully disordered, at high temperature, and isn't the crystal's.", "An elastically stable crystal can still have unstable vibrations.", "The remaining notes are on the crystal's structure and ground state.", "The gap in r²SCAN is typically 20 to 30% too narrow, by our tests."], "structure": {"origin_choice": 2, "cell": {"a": 6.688, "c": 5.903}, "sites": [["In", "4a", 0, 0.75, 0.125], ["P", "4b", 0, 0.25, 0.375], ["O", "16h", 0, 0.072, 0.2087]], "relaxed_in": "r²SCAN", "starting_structure": "a calculated one from the Open Quantum Materials Database"}, "values": {"bulk_modulus_GPa": 162, "shear_modulus_GPa": 67.1, "young_modulus_GPa": 177, "poisson_ratio": 0.32, "elastically_stable": true, "elastic_constants_GPa": {"C11": 259, "C12": 44.6, "C13": 134, "C33": 415, "C44": 75.4, "C66": 25.4}, "density_g_per_cm3": 5.28, "hydrostatic_bulk_modulus_GPa": 151, "bulk_modulus_bounds_GPa": [151, 173], "shear_modulus_bounds_GPa": [57.7, 76.5], "universal_anisotropy_index": 1.8, "bulk_over_shear_modulus": 2.41, "young_moduli_along_x_y_z_GPa": [215, 215, 296], "linear_compressibilities_along_x_y_z_per_TPa": [3.12, 3.12, 0.39], "longitudinal_sound_speed_km_per_s": 6.9, "transverse_sound_speed_km_per_s": 3.57, "mean_sound_speed_km_per_s": 3.99, "debye_temperature_K": 534, "minimum_lattice_thermal_conductivity_W_per_m_K": 1.6}, "measured": ["Measured on InPO4 (Cmcm): bulk modulus 97 GPa (powder, synchrotron XRD in a diamond anvil cell).", "Measured on InPO4 (orthorhombic, Cmcm): density 4.828 g/cm³.", "Measured on InPO4 (orthorhombic, Cmcm): density 4.9 g/cm³ (298 K)."], "ground_state": {"method": "r²SCAN", "program": "dft", "energy_above_hull_meV_per_atom": 38, "magnetic_order": "none"}, "notes_on_the_results": {"notes": ["The remaining notes are on the crystal's structure and ground state.", "The crystal lies 38 meV per atom above another structure of this formula, a measured one (COD 2310636) in space group Cmcm."]}, "run_times": {"this_property": ["r²SCAN relaxation in a fixed cell for the elastic constants, 2 runs (12 atoms, 144 k-points, 6 steps): 5 to 10 s each on 16 vCPUs.", "r²SCAN relaxation in a fixed cell for the elastic constants, 2 runs (12 atoms, 144 k-points, 4 steps): 13 s each on 4 vCPUs (Intel Xeon).", "Together these used 5.7 vCPU-minutes."]}}